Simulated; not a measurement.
{"formula": "Sc4Ir7Si6", "space_group": "Im-3m", "property": "surface energy and work function", "of": {"face": "(2 1 1)", "terminations": ["2 Sc, with Si at 0.45 Å beneath it as cut", "Si, with 2 Si at 0.15 Å beneath it as cut"]}, "method": {"name": "r²SCAN on a slab", "program": "dft", "known_error": "In our r²SCAN tests, work functions were 0.2 eV too low on average and up to 0.7 (37 faces of 16 crystals), and five elements' mean surface energies within 21% of measurement; compounds' are untested."}, "notes": ["The surface stress is rough: in our test on one face of a metal, it went from 0.8 to 1.9 N/m with the mesh and the thickness.", "The slab's two sides differ, so its energy and stress are their means, and any pair of numbers is in the order of the terminations.", "The slab is bare and stoichiometric. A learned potential (PET-OMat) chose its cut and starting positions, from which r²SCAN relaxed it, with its middle held. A reconstruction may have been missed, and no other thickness was tried.", "The values leave out spin–orbit coupling."], "values": {"mean_surface_energy_J_per_m2": 2.14, "work_function_eV": [3.65, 4.84], "mean_tensile_surface_stress_averaged_over_directions_N_per_m": 1.6, "outer_atoms_move_out_from_slab_middle_A": [{"Sc": -0.24}, {"Si": -0.15}]}, "structure": {"cell": {"a": 8.023}, "sites": [["Sc", "8c", 0.25, 0.25, 0.25], ["Ir", "2a", 0, 0, 0], ["Ir", "12d", 0.25, 0, 0.5], ["Si", "12e", 0.3181, 0, 0]], "relaxed_in": "r²SCAN", "starting_structure": "a calculated one from the Materials Project", "slab": {"atoms": 68, "thickness_A": 13.1, "surface_cell": {"a": 6.95, "b": 11.35, "gamma": 90.0}}}, "ground_state": {"method": "r²SCAN", "program": "dft", "energy_above_hull_meV_per_atom": 0, "magnetic_order": "none"}, "notes_on_the_results": {"notes": ["The cut breaks 15.2 Sc–Si (2.89 Å), 12.7 Ir–Si (2.48 to 2.55 Å), 12.7 Sc–Ir (2.84 Å) and 5.1 Ir–Ir (2.84 Å) bonds per nm², for the two new faces together.", "Another cut of this face gives 2.14 J/m²."]}, "run_times": {"this_property": ["The learned potential PET-OMat, first guess at the structure, which DFT may not use (17 atoms): 9 s on 4 vCPUs (Intel Xeon).", "The learned potential PET-OMat, screening and relaxations of candidate slabs, 4 runs (at most 112 atoms): from 68 s (1 face) to 7.9 min (8 faces) on 16 vCPUs, summing to 13 min.", "r²SCAN relaxation in a fixed cell, 4 runs (cell with vacuum): from 40 s (51 atoms, 25 k-points, 5 steps) to 3.6 min (68 atoms, 24 k-points, 7 steps) on 16 vCPUs (AMD EPYC), summing to 8.0 min.", "r²SCAN single point, 7 runs: from 31 s (17 atoms, 800 k-points) to 2.1 min (68 atoms, 40 k-points, cell with vacuum) on 16 vCPUs (AMD EPYC), summing to 7.2 min.", "Together these used 7.5 vCPU-hours.", "These runs were for 4 cuts of its faces together."]}}